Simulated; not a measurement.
{"material": "amorphous SiO₂/largely crystalline HfO₂ with an oxide layer of 75% Mg and 25% Ga", "family": "dipole layers between amorphous silica and largely crystalline hafnia", "design": {"dopant": "Ga", "codopant": "Mg", "share": 75}, "added_cations_1e14_per_cm2": {"Ga": 1.81, "Mg": 5.44}, "method": "Learned potentials made this structure. NEP89 quenched the two films, and PET-MAD relaxed them, and then, with every mass set to 25 u, melted the middle of the stack at 5000 K, held it at 3200 K for 4.5 ps, cooled it to 1400 K in 9 ps and then to 100 K, and relaxed it. r²SCAN at 500 eV (PAW, Γ point, dipole correction) then relaxed it for up to 12 steps, towards 0.12 eV/Å. Atoms tagged 0 stayed where the potentials put them, and those tagged 2 moved as one body. The undoped stacks' and crystalline oxides' values were calculated beforehand in the DFT code, with the same PAW files. A threshold shift is the vacuum step of a blank, which is the same stack with a layer of HfO₂, less this stack's.", "check_against_measurements": "This method missed its check: for six elements, differences between mean shifts were 0.32 V off, where 0.25 was allowed and predicting no change gives 0.44. That supports a large change's direction, and not its size. The other quantities are unchecked. No measured shift was compared for Ga.", "limits": "There is no silicon channel, gate metal or fixed charge, and the layer was put at the interface by hand. The potentials have no explicit long-range electrostatics. PET-MAD's energies favour large dipoles more than r²SCAN's do, so it probably exaggerates differences between layers. The slab's free faces can set its gap. The melt's height is fixed by an assumed volume for each oxide, which the added thickness mostly repeats.", "note": "This is one small glass. Its step scatters from glass to glass by 0.6 to 1.2 V, depending on the layer, so only the mean of many is a prediction. A state's shares are as the DFT code divides it among the atoms, and another division would give other shares.", "zero_of_the_shifts": "The blank only adds HfO₂ to HfO₂, which should shift nothing, yet its vacuum step lies 0.26 ± 0.05 V from that of the stack with no layer, for an unknown cause. So the zero of these shifts is unsure by about that much, and those from the blank were mostly more negative than the measured ones. This layer's mean shift is negative from the blank and positive from the stack with no layer, so the calculation doesn't show which way it moves a threshold.", "threshold_shift_of_all_cells_V": {"mean": -0.257, "standard_error": 0.077, "cells": 128, "mean_from_the_stack_with_no_layer": 0.007}, "r2SCAN": {"vacuum_step_hafnia_less_silica_eV": -1.673, "slab_gap_eV": 3.696, "highest_filled_state_shares": {"Si": 0.05, "O": 0.94, "Hf": 0.0, "Mg": 0.01, "Ga": 0.0}, "lowest_empty_state_shares": {"Si": 0.01, "O": 0.49, "Hf": 0.3, "Mg": 0.01, "Ga": 0.18}, "threshold_shift_V": 0.277, "largest_force_left_eV_per_angstrom": 0.098, "dopants": {"Ga": {"effective_coordination_number": 3.92, "oxygen_bond_angstrom": 1.881, "share_of_its_oxygens_on_Si": 0.12, "share_of_its_oxygens_on_Hf": 0.88}, "Mg": {"effective_coordination_number": 4.09, "oxygen_bond_angstrom": 2.007, "share_of_its_oxygens_on_Si": 0.67, "share_of_its_oxygens_on_Hf": 0.48}}, "Si_O_Si_bridges": 42, "oxygens_on_one_Si": 12, "O_O_bonds": 0}, "structure_from_the_learned_potentials": {"cell_angstrom": [10.5, 10.5, 28.0], "elements": "Si O O Si O O O O O O O O O O Si O O O O Si O Si O Si O O O Si O O Si O Si Si O O O O O Si O O Si Si Si Si Si O O O O O O Si Si O O O Si Si Si Si O O O O O O Si Si O O O O Hf O O Hf Hf O O Hf O O O O O Hf Hf O O Hf Hf O O Hf O O O O O Hf O O O Hf Hf Hf O O Hf O O O Hf O O O O O O O O Hf O Hf Hf Hf Hf O O O O O O O O Hf Hf Hf Hf O O O O Mg O O Mg Ga O Ga Mg Mg O Mg O O Mg O O", "tags": "10011111001101001000000010101101100110010001010000011001001111001111100122122122222111111222112121112121222112121222112211221121211122121222111111111111111111111", "positions_angstrom": [[5.836, 5.266, 9.834], [6.033, 1.217, 6.32], [3.886, 8.082, 8.636], [3.989, 7.161, 13.639], [0.683, 10.131, 14.561], [0.363, 3.585, 11.823], [9.702, 7.798, 10.778], [6.67, 3.836, 10.112], [4.447, 2.524, 8.047], [1.002, 2.716, 5.284], [5.271, 6.802, 14.678], [8.3, 2.478, 11.846], [8.086, 0.843, 8.006], [1.627, 7.846, 9.834], [3.244, 1.565, 8.576], [6.092, 9.52, 7.852], [7.632, 7.953, 12.496], [9.304, 9.105, 8.055], [6.905, 5.936, 6.049], [1.547, 9.244, 5.887], [5.449, 5.414, 8.299], [9.769, 4.477, 8.516], [0.288, 3.91, 7.416], [2.596, 6.413, 6.01], [8.059, 9.813, 10.344], [10.462, 9.365, 5.608], [10.21, 0.627, 9.707], [6.982, 0.121, 7.022], [5.933, 4.919, 12.883], [4.441, 4.944, 10.61], [2.14, 1.703, 5.898], [0.838, 6.189, 11.851], [4.456, 4.648, 12.192], [4.805, 9.402, 8.823], [7.857, 9.764, 5.954], [9.085, 3.266, 9.356], [8.566, 9.583, 18.339], [8.753, 5.523, 7.826], [1.642, 5.239, 5.412], [3.097, 1.793, 11.814], [5.622, 3.816, 6.148], [9.032, 7.354, 5.991], [8.516, 5.862, 6.262], [8.564, 8.716, 11.45], [4.952, 2.414, 6.496], [0.141, 9.104, 13.403], [9.152, 8.893, 6.42], [4.192, 6.049, 5.991], [2.104, 0.169, 5.346], [2.278, 7.878, 5.305], [9.487, 4.816, 5.401], [2.778, 1.935, 10.112], [1.265, 8.728, 12.278], [5.515, 5.344, 6.663], [2.284, 7.912, 8.388], [5.235, 9.462, 10.393], [2.138, 6.531, 7.565], [2.01, 1.713, 7.534], [8.997, 10.396, 9.032], [0.783, 7.659, 11.156], [0.047, 4.981, 11.156], [8.128, 3.534, 10.648], [3.814, 0.082, 8.414], [1.738, 9.137, 7.491], [0.243, 5.212, 9.58], [9.435, 9.744, 12.481], [6.658, 6.462, 10.416], [1.678, 1.396, 12.365], [5.078, 9.799, 11.969], [0.465, 4.179, 5.826], [3.65, 2.209, 5.549], [6.421, 10.214, 12.766], [7.09, 10.266, 22.65], [1.842, 3.255, 22.668], [7.045, 8.363, 18.619], [1.842, 10.26, 22.655], [4.285, 6.752, 22.716], [9.383, 6.612, 15.632], [5.714, 3.255, 21.176], [9.529, 3.259, 22.714], [7.089, 3.262, 22.644], [0.469, 10.26, 21.184], [9.531, 6.762, 22.707], [8.203, 1.63, 16.904], [8.528, 0.742, 14.377], [5.861, 3.358, 19.045], [7.705, 7.484, 15.526], [4.162, 7.159, 16.529], [7.229, 5.174, 18.447], [1.842, 6.762, 22.666], [4.285, 3.25, 22.711], [0.471, 3.261, 21.193], [1.594, 5.094, 18.458], [8.466, 5.364, 14.001], [9.854, 5.01, 20.898], [10.218, 8.501, 18.517], [1.878, 8.508, 20.704], [0.666, 10.234, 19.038], [0.28, 5.059, 16.887], [2.89, 3.404, 18.014], [7.126, 8.509, 20.699], [6.676, 5.076, 14.945], [9.853, 8.511, 20.892], [8.356, 3.415, 18.674], [1.881, 5.012, 20.711], [8.384, 8.51, 22.281], [3.134, 1.502, 22.289], [7.11, 1.739, 18.59], [0.583, 6.741, 19.134], [7.128, 5.018, 20.695], [1.629, 1.503, 18.507], [4.285, 10.252, 22.714], [4.493, 8.467, 12.798], [9.531, 10.26, 22.707], [8.381, 1.51, 22.278], [7.125, 1.511, 20.692], [2.892, 7.437, 14.796], [5.961, 6.631, 19.122], [9.853, 1.513, 20.894], [4.598, 1.503, 20.892], [0.439, 1.572, 16.847], [8.442, 6.888, 18.334], [4.603, 5.006, 20.901], [3.134, 8.502, 22.29], [5.578, 4.972, 16.871], [4.741, 10.24, 17.209], [8.381, 5.01, 22.281], [6.922, 1.393, 15.374], [5.716, 10.256, 21.181], [0.523, 3.276, 18.937], [3.801, 3.169, 12.378], [5.619, 8.34, 17.231], [1.878, 1.515, 20.704], [4.602, 8.504, 20.898], [6.004, 10.346, 18.916], [7.091, 6.761, 22.66], [5.791, 10.247, 15.437], [0.472, 6.761, 21.189], [5.72, 6.756, 21.186], [3.137, 5.003, 22.294], [9.707, 3.351, 17.066], [5.592, 1.823, 17.081], [3.229, 8.943, 16.761], [3.071, 6.109, 17.684], [9.89, 2.968, 14.993], [9.352, 3.658, 13.271], [8.844, 4.924, 11.345], [0.108, 8.011, 16.677], [7.425, 6.087, 12.128], [4.635, 3.461, 17.602], [3.308, 0.776, 18.01], [10.226, 1.15, 15.131], [8.046, 0.681, 12.42], [6.738, 8.696, 14.23], [3.543, 5.845, 12.844], [0.61, 1.847, 10.825], [4.138, 0.592, 12.052], [10.274, 7.728, 14.152], [1.622, 8.682, 15.661], [6.448, 3.151, 14.736], [8.173, 4.87, 16.521]]}, "structure_after_r2SCAN": {"cell_angstrom": [10.5, 10.5, 28.0], "elements": "Si O O Si O O O O O O O O O O Si O O O O Si O Si O Si O O O Si O O Si O Si Si O O O O O Si O O Si Si Si Si Si O O O O O O Si Si O O O Si Si Si Si O O O O O O Si Si O O O O Hf O O Hf Hf O O Hf O O O O O Hf Hf O O Hf Hf O O Hf O O O O O Hf O O O Hf Hf Hf O O Hf O O O Hf O O O O O O O O Hf O Hf Hf Hf Hf O O O O O O O O Hf Hf Hf Hf O O O O Mg O O Mg Ga O Ga Mg Mg O Mg O O Mg O O", "tags": "10011111001101001000000010101101100110010001010000011001001111001111100122122122222111111222112121112121222112121222112211221121211122121222111111111111111111111", "positions_angstrom": [[5.784, 5.342, 9.839], [6.033, 1.217, 6.32], [3.886, 8.082, 8.636], [3.792, 7.287, 13.599], [0.491, 10.298, 14.518], [0.267, 3.665, 11.858], [9.622, 7.9, 10.756], [6.593, 3.905, 10.156], [4.447, 2.524, 8.047], [1.002, 2.716, 5.284], [5.046, 6.939, 14.657], [8.213, 2.577, 11.859], [8.086, 0.843, 8.006], [1.593, 7.873, 9.832], [3.244, 1.565, 8.576], [6.092, 9.52, 7.852], [7.524, 8.069, 12.469], [9.304, 9.105, 8.055], [6.905, 5.936, 6.049], [1.547, 9.244, 5.887], [5.449, 5.414, 8.299], [9.769, 4.477, 8.516], [0.288, 3.91, 7.416], [2.596, 6.413, 6.01], [7.973, 9.877, 10.285], [10.462, 9.365, 5.608], [10.187, 0.634, 9.719], [6.982, 0.121, 7.022], [5.778, 5.088, 12.859], [4.356, 5.076, 10.578], [2.14, 1.703, 5.898], [0.73, 6.291, 11.852], [4.321, 4.781, 12.155], [4.805, 9.402, 8.823], [7.857, 9.764, 5.954], [9.032, 3.299, 9.366], [8.218, 9.796, 18.264], [8.753, 5.523, 7.826], [1.642, 5.239, 5.412], [3.023, 1.892, 11.769], [5.622, 3.816, 6.148], [9.032, 7.354, 5.991], [8.516, 5.862, 6.262], [8.46, 8.807, 11.412], [4.952, 2.414, 6.496], [0.005, 9.25, 13.352], [9.152, 8.893, 6.42], [4.192, 6.049, 5.991], [2.104, 0.169, 5.346], [2.278, 7.878, 5.305], [9.487, 4.816, 5.401], [2.742, 1.999, 10.08], [1.146, 8.848, 12.249], [5.515, 5.344, 6.663], [2.284, 7.912, 8.388], [5.203, 9.487, 10.393], [2.138, 6.531, 7.565], [2.01, 1.713, 7.534], [8.985, 10.402, 9.021], [0.7, 7.751, 11.134], [-0.014, 5.054, 11.164], [8.07, 3.617, 10.642], [3.814, 0.082, 8.414], [1.738, 9.137, 7.491], [0.232, 5.213, 9.587], [9.308, 9.877, 12.426], [6.612, 6.544, 10.396], [1.616, 1.497, 12.344], [4.968, 9.88, 11.936], [0.465, 4.179, 5.826], [3.65, 2.209, 5.549], [6.292, 10.313, 12.755], [6.708, 10.48, 22.586], [1.46, 3.469, 22.604], [6.71, 8.571, 18.566], [1.461, 10.474, 22.592], [3.904, 6.966, 22.653], [9.174, 6.764, 15.572], [5.333, 3.469, 21.112], [9.148, 3.473, 22.65], [6.708, 3.477, 22.58], [0.088, 10.475, 21.12], [9.15, 6.976, 22.644], [7.888, 1.82, 16.879], [8.303, 0.818, 14.388], [5.491, 3.563, 18.987], [7.482, 7.611, 15.478], [3.909, 7.31, 16.486], [6.892, 5.382, 18.407], [1.46, 6.976, 22.602], [3.904, 3.464, 22.648], [0.09, 3.476, 21.129], [1.262, 5.311, 18.398], [8.283, 5.506, 13.961], [9.473, 5.224, 20.834], [9.877, 8.717, 18.461], [1.496, 8.722, 20.64], [0.313, 10.45, 18.988], [-0.033, 5.244, 16.811], [2.558, 3.605, 17.978], [6.745, 8.724, 20.635], [6.458, 5.255, 14.905], [9.471, 8.725, 20.828], [7.993, 3.611, 18.641], [1.5, 5.227, 20.647], [8.003, 8.724, 22.217], [2.752, 1.717, 22.225], [6.752, 1.943, 18.526], [0.235, 6.942, 19.073], [6.746, 5.232, 20.631], [1.322, 1.706, 18.458], [3.903, 10.467, 22.65], [4.333, 8.575, 12.759], [9.149, 10.474, 22.643], [7.999, 1.724, 22.214], [6.743, 1.725, 20.628], [2.674, 7.578, 14.733], [5.585, 6.834, 19.043], [9.472, 1.728, 20.83], [4.217, 1.718, 20.829], [0.132, 1.737, 16.83], [8.1, 7.09, 18.354], [4.222, 5.22, 20.837], [2.752, 8.716, 22.226], [5.263, 5.152, 16.791], [4.417, 10.422, 17.105], [8.0, 5.224, 22.217], [6.677, 1.553, 15.309], [5.334, 10.47, 21.118], [0.168, 3.486, 18.869], [3.716, 3.279, 12.342], [5.349, 8.54, 17.126], [1.496, 1.729, 20.64], [4.22, 8.718, 20.835], [5.63, 10.547, 18.849], [6.71, 6.976, 22.596], [5.522, 10.432, 15.367], [0.091, 6.975, 21.125], [5.339, 6.97, 21.123], [2.755, 5.218, 22.23], [9.381, 3.529, 17.046], [5.274, 2.026, 16.99], [2.948, 9.085, 16.709], [2.733, 6.301, 17.603], [9.618, 3.09, 14.98], [9.199, 3.806, 13.259], [8.776, 5.014, 11.318], [-0.195, 8.208, 16.641], [7.346, 6.196, 12.123], [4.299, 3.647, 17.524], [2.966, 0.97, 17.881], [9.976, 1.273, 15.133], [7.908, 0.785, 12.404], [6.574, 8.857, 14.207], [3.376, 5.959, 12.801], [0.52, 1.913, 10.825], [4.055, 0.685, 11.983], [10.13, 7.88, 14.116], [1.36, 8.797, 15.621], [6.273, 3.329, 14.696], [7.893, 5.063, 16.506]]}, "run_times": ["melt and quench of 2 cells with the learned potential PET-MAD, 64 runs (161 atoms): 2,047 to 5,762 s each on 4 vCPUs (AMD EPYC, Intel Xeon).", "r²SCAN relaxation, 128 runs (161 atoms): 95 to 1,109 s each on 16 vCPUs (AMD EPYC, Intel Xeon).", "HSE06 single point, 4 runs (161 atoms): 437 to 727 s each on 16 vCPUs (AMD EPYC, Intel Xeon)."]}